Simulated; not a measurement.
{"step": "Ru(Me-amd)2(CO)2* → Ru(Me-amd)2(CO)* + CO*", "abbreviations": {"Me-amd": "N,N'-dimethylacetamidinate, C4H9N2"}, "face": "CsCl-type RuSi(110)", "about": "Part of a network of reactions for the thermal atomic layer deposition of RuSi on itself. The slab was cut from the crystal at rev-vdW-DF2's lattice (a = 2.931 Å), and is 6.3 Å thick, with its lowest 50% of atoms held and Ru and Si outermost. In rev-vdW-DF2 it had the lowest surface energy of 8 endings of 5 low-index faces that aren't polar, each in its smallest cell, at chemical potentials midway between those of the film's equilibria with its two neighbouring solids. In rev-vdW-DF2's tests of this slab with Cl, CO and an adatom, a finer k-mesh than the energies' moved an energy of adsorption by up to 0.03 eV (1.5%), a wider cell (where the site was the same) by 0.02 eV (1.1%), and more held layers by 0.04 eV (2.2%), where the percentages are of those energies' mean size. The film is taken to be this form of the crystal, though it may grow in another, or be amorphous.", "method": "Plane-wave PAW DFT in our DFT code. rev-vdW-DF2 made the structures and vibrations, from starts that learned potentials proposed, and r²SCAN+rVV10, optB88-vdW and RPBE are single points on those structures. optB88-vdW is close kin to rev-vdW-DF2, so their agreement shows little, and RPBE has no dispersion, so it binds large fragments too weakly. A star marks what is adsorbed. Each fragment is alone in its cell on a clean face, where a film that grows is crowded and rough. Energies are electronic, with no zero-point energy unless they say so. The slab is Ru56Si56, with its lowest 56 atoms held, in a cell of 1.70 nm² by 27.5 Å, with a dipole correction. Its k-mesh is 2×2 shifted for structures and 3×3 for energies, which are extrapolated from a Gaussian smearing of 0.2 eV. Each energy had a search for lower electronic states. rev-vdW-DF2's also tested for a magnet, and the other methods have spin only where it found one. Wavenumbers are with the slab held still, so by the reduced mass the stretch of a bond to one of its atoms is too low, by up to about half where that atom is much the lighter. Reactants and products are each at their lowest found, and apart, from runs that aren't among those timed here. For a metal complex that any cycle doses, a whole silane, H2, O2, O3 and N2O, that is only among the forms in which it lands from the gas. Free molecules and solids were relaxed in rev-vdW-DF2 too, in cells and meshes of their own, and each method has one cutoff for them and the slab. Atoms count as bonded within 1.22 times the sum of their covalent radii plus 0.1 Å, and hollows of different stacking aren't told apart.", "search": "The learned potential PET-MAD began 36 scans and 80 guesses with the bonds half made, and refined the lowest. Another learned potential climbed from 32 copies of the lowest tops. A second search began from a low pose of Ru(Me-amd)2(CO)2* that DFT had relaxed. DFT tried 5 of the lowest paths, and a lower one may exist. Moves between sites and conformers are taken to be faster than the step. One calculator jumped between all these structures, which is the likely cause of any warning on its trajectory's energy.", "known_errors": ["Against 15 barriers of small molecules on Ru, Rh, Ir and NiAl, derived from measurements (three are those of functionals that match molecular beams, one of them RPBE), the mean absolute error was 0.41 eV (46% of the mean size) in rev-vdW-DF2, 0.50 (55%) in r²SCAN+rVV10, 0.35 (39%) in optB88-vdW and 0.16 (18%) in RPBE. On average rev-vdW-DF2 put the 7 from the gas 0.56 eV (77%) too low, the 5 splittings on the surface 0.29 eV (31%) too low and the 3 recombinations 0.28 eV (22%) too high. In rev-vdW-DF2, 29 differences between them of over 0.2 eV (0.87 on average) were 58% off, and 86% had the right sign. So rev-vdW-DF2 missed our pass mark (0.2 eV and 25%, with differences under 50% off and 85% right in sign). RPBE met it. Trends between faces are barely tested. No measured case had a halogen, a precursor or a large ligand, or was on Mo or a silicide.", "In all 26 whole reactions that were checked against tabulated enthalpies (of metal halides, carbonyls and RuO₄), all four methods put the way from the gaseous precursor to the film too far uphill, by a mean 1.6 to 1.9 eV a molecule (47% to 57% of the mean size). Their spread doesn't show this error, and how it's shared among the steps is unknown.", "A random 162 steps were searched again on PET-MAD alone, about three times as hard and from another seed. In rev-vdW-DF2 its top was over 0.1 eV lower (about 14% of a typical barrier) in 24, and that much higher in 11. Only 10 of the lower ones were converged saddles that lead to the products, and those were at most 0.5 eV lower.", "As a test of the program alone, VASP made r²SCAN+rVV10 single points on the same structures for 1099 steps of smaller fragments without spin. Its barriers differed from our DFT code's by a mean 0.004 eV (0.6% of their mean size), and by at most 0.03."], "outcome": "The top is a saddle that was converged on DFT's forces, with a negative curvature along its mode. DFT relaxations from its two sides gave the structures before and after it. Those could stop at 0.05 eV/Å, so either may be a shelf and no true minimum.", "top_above_the_reactants_eV": {"rev-vdW-DF2": 0.02, "r²SCAN+rVV10": 0.01, "optB88-vdW": 0.02, "RPBE": 0.07, "range": "0.06 eV, of values near zero (0.01 eV without RPBE)"}, "top_above_the_free_molecule_eV": {"rev-vdW-DF2": -1.27, "r²SCAN+rVV10": -1.51, "optB88-vdW": -1.36, "RPBE": 1.28, "range": "2.79 eV, 206% of their mean size (0.24 eV without RPBE)", "signs": "differ, but only by RPBE's"}, "reaction_energy_eV": {"rev-vdW-DF2": -2.53, "r²SCAN+rVV10": -2.69, "optB88-vdW": -2.39, "RPBE": -1.85, "range": "0.84 eV, 36% of their mean size (0.30 eV without RPBE)", "signs": "agree"}, "rates": {"about": "By transition-state theory, at kT/h over the highest in free energy of the top and the two sides, with no tunnelling, diffusion or count of equivalent paths. Where two fragments meet, a constant is per site, and is to be multiplied by both coverages. The adsorbate's atoms vibrate harmonically on a rigid slab, with imaginary modes and those under 50 cm⁻¹ raised to that, which understates the entropy of what is loosely bound.", "°C": [200, 300, 400], "forward": {"rev-vdW-DF2_zero_point_change_to_the_top_eV": -0.01, "rev-vdW-DF2_prefactor_over_the_top_at_300_°C_per_s": "2.6e+12", "log10_rate_constant_per_s": {"rev-vdW-DF2": [12.3, 12.3, 12.4], "r²SCAN+rVV10": [12.5, 12.5, 12.5], "optB88-vdW": [12.3, 12.3, 12.4], "RPBE": [11.8, 12.0, 12.0], "range": [0.7, 0.5, 0.5], "range_without_RPBE": [0.2, 0.2, 0.1]}}, "backward": {"rev-vdW-DF2_zero_point_change_to_the_top_eV": -0.05, "rev-vdW-DF2_prefactor_over_the_top_at_300_°C_per_s": "1.8e+14", "log10_rate_constant_per_s": {"rev-vdW-DF2": [-12.5, -7.7, -4.4], "r²SCAN+rVV10": [-14.0, -9.0, -5.5], "optB88-vdW": [-11.0, -6.5, -3.3], "RPBE": [-5.7, -2.2, 0.3], "range": [8.3, 6.8, 5.8], "range_without_RPBE": [3.0, 2.5, 2.2]}}, "from_the_gas": {"about": "Of an ideal gas that is trapped at every collision, and then either leaves or takes this step, on 15 sites a nm².", "collisions_per_site_and_s_at_10_Pa": [4500.0, 4100.0, 3700.0], "log10_chance_per_collision": {"rev-vdW-DF2": [0.0, 0.0, -0.6], "r²SCAN+rVV10": [0.0, 0.0, 0.0], "optB88-vdW": [0.0, 0.0, -0.2], "RPBE": [-24.0, -21.4, -19.6], "range": [24.0, 21.4, 19.6], "range_without_RPBE": [0.0, 0.0, 0.6]}}}, "in_rev-vdW-DF2": {"apart": {"Ru(Me-amd)2(CO)2*": "Ru to 1 Ru; N to 1 Ru; C to 1 Ru", "Ru(Me-amd)2(CO)*": "Ru to 2 Ru and 2 Si; N to 1 Ru (×4)", "CO*": "C to 1 Ru"}, "along_the_path": {"before": {"eV_against_the_top_on_the_structures_mesh": -0.02, "parting_Ru1–C32_Å": 2.14, "bonded": "Ru to 1 Ru; N to 1 Ru; C to 1 Ru"}, "top": {"eV_against_the_top_on_the_structures_mesh": 0.0, "parting_Ru1–C32_Å": 2.35, "bonded": "Ru to 1 Ru and 1 Si; N to 1 Ru; C to 1 Ru"}, "after": {"eV_against_the_top_on_the_structures_mesh": -0.06, "parting_Ru1–C32_Å": 2.9, "bonded": "Ru to 1 Ru and 1 Si; N to 1 Ru; C to 1 Ru"}}, "at_the_top": {"bonds_to_the_slab_Å": {"Ru1–Si(s)": [2.97], "Ru1–Ru(s)": [3.05], "N27–Ru(s)": [2.27], "C32–Ru(s)": [1.92]}, "own_bonds_Å": {"Ru1–N6": 2.07, "C2–N6": 1.44, "N6–C7": 1.34, "C7–C8": 1.5, "Ru1–N12": 2.14, "C7–N12": 1.32, "N12–C13": 1.44, "Ru1–N21": 2.17, "C17–N21": 1.45, "N21–C22": 1.3, "C22–C23": 1.5, "Ru1–N27": 2.15, "C22–N27": 1.41, "N27–C28": 1.48, "Ru1–C32": 2.35, "C32–O33": 1.18, "Ru1–C34": 1.86, "C34–O35": 1.17}, "bader_charge_e": -0.22, "bader_charges_e": {"Ru1": 1.04, "C2": 0.39, "N6": -1.11, "C7": 1.05, "C8": 0.02, "N12": -1.12, "C13": 0.37, "C17": 0.35, "N21": -1.15, "C22": 0.96, "C23": -0.01, "N27": -1.01, "C28": 0.3, "C32": 0.76, "O33": -1.13, "C34": 0.86, "O35": -1.14}, "work_function_eV": {"clean": 5.13, "with_it": 3.74}, "d_band_centre_of_the_bonded_atoms_when_clean_eV": -1.32, "largest_move_of_a_slab_atom_Å": 0.3, "wavenumbers_cm-1": "11i 36 48 51 60 73 78 81 91 96 107 115 123 129 145 151 163 171 178 190 201 215 234 245 261 288 298 312 333 339 345 352 377 395 445 465 485 532 541 549 557 563 569 585 610 776 785 925 931 992 1008 1013 1061 1077 1084 1086 1101 1104 1112 1121 1132 1141 1205 1265 1344 1349 1381 1384 1388 1397 1405 1413 1416 1420 1422 1427 1432 1433 1436 1439 1446 1454 1516 1573 1613 1811 1914 2854 2891 2894 2909 2922 2936 2953 2957 2958 2970 2976 2979 2988 3001 3011 3028 3039 3054", "structure_Å": "Ru1 0.00 0.00 2.81; C2 1.14 0.70 5.80; H3 2.21 0.44 5.68; H4 1.04 1.79 5.67; H5 0.85 0.46 6.83; N6 0.31 0.01 4.86; C7 -0.46 -1.06 5.11; C8 -0.62 -1.69 6.46; H9 -1.47 -2.38 6.48; H10 0.28 -2.26 6.74; H11 -0.79 -0.93 7.23; N12 -1.02 -1.46 3.99; C13 -1.70 -2.70 3.73; H14 -2.61 -2.53 3.15; H15 -1.98 -3.22 4.66; H16 -1.06 -3.39 3.15; C17 -2.05 2.47 3.93; H18 -1.76 3.30 4.60; H19 -2.52 1.67 4.51; H20 -2.79 2.85 3.21; N21 -0.90 1.93 3.24; C22 0.14 2.61 2.89; C23 0.39 4.05 3.23; H24 0.43 4.18 4.33; H25 1.33 4.42 2.80; H26 -0.43 4.68 2.85; N27 1.08 1.78 2.26; C28 2.44 1.96 2.79; H29 3.06 1.10 2.51; H30 2.43 2.03 3.89; H31 2.93 2.87 2.38; C32 -2.17 0.02 1.90; O33 -3.03 -0.04 2.71; C34 1.23 -1.38 2.75; O35 2.00 -2.22 3.04; Si(s) 0.93 -0.79 0.10; Ru(s) -1.45 0.05 0.13; Ru(s) 0.93 1.83 -0.01"}}, "notes": ["Ru(Me-amd)2(CO)2* is taken as it lands from the gas, with no full bond from its Ru to the slab. A form with one may be much lower, and may be the one in which it lands on another face.", "Whatever has over nine atoms other than H is in a wider cell than the rest. Each energy is taken against its own cell's clean slab.", "In RPBE the reactant lies above the free molecule at this structure, so that method's rates here mean little."], "run_times": ["a search for a fragment's poses with the learned potential PET-MAD (147 atoms): 1,871 s on 16 vCPUs (AMD EPYC).", "a search for a step's saddles with the learned potential PET-MAD, 2 runs (147 atoms): 5,636 to 6,645 s each on 16 vCPUs (AMD EPYC, Intel Xeon).", "rev-vdW-DF2 search for a saddle and its ends in our DFT code, with the learned potential PET-MAD choosing the steps, 3 runs (147 atoms): 1,481 to 5,171 s each on 16 vCPUs (AMD EPYC, Intel Xeon).", "rev-vdW-DF2 relaxation of a slab in our DFT code (112 atoms): 51 s on 16 vCPUs (AMD EPYC).", "rev-vdW-DF2 single point on a slab in our DFT code, with a search for lower electronic states, 3 runs (112 to 147 atoms): 35 to 969 s each on 16 vCPUs (AMD EPYC, Intel Xeon).", "r²SCAN+rVV10 single point on a slab in our DFT code, with a search for lower electronic states, 2 runs (112 to 147 atoms): 280 to 574 s each on 16 vCPUs (AMD EPYC, Intel Xeon).", "optB88-vdW single point on a slab in our DFT code, with a search for lower electronic states, 2 runs (112 to 147 atoms): 97 to 245 s each on 16 vCPUs (AMD EPYC, Intel Xeon).", "RPBE single point on a slab in our DFT code, with a search for lower electronic states, 2 runs (112 to 147 atoms): 56 to 133 s each on 16 vCPUs (AMD EPYC, Intel Xeon).", "searches for saddles and their ends with a learned potential, and not DFT (147 atoms): 41 s on one shared H100.", "rev-vdW-DF2 relaxation of a held top in our DFT code, with the learned potential PET-MAD choosing the steps (147 atoms): 194 s on 16 vCPUs (Intel Xeon).", "rev-vdW-DF2 force constants of an adsorbate by finite differences in our DFT code, 6 runs (147 atoms): 1,557 to 2,292 s each on 16 vCPUs (Intel Xeon)."]}